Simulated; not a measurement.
{"material": "amorphous SiO₂/largely crystalline HfO₂ with an oxide layer of 75% Th and 25% Sr", "family": "dipole layers between amorphous silica and largely crystalline hafnia", "design": {"dopant": "Sr", "codopant": "Th", "share": 75}, "added_cations_1e14_per_cm2": {"Sr": 1.81, "Th": 5.44}, "method": "Learned potentials made this structure. NEP89 quenched the two films, and PET-MAD relaxed them, and then, with every mass set to 25 u, melted the middle of the stack at 5000 K, held it at 3200 K for 4.5 ps, cooled it to 1400 K in 9 ps and then to 100 K, and relaxed it. r²SCAN at 500 eV (PAW, Γ point, dipole correction) then relaxed it for up to 12 steps, towards 0.12 eV/Å. Atoms tagged 0 stayed where the potentials put them, and those tagged 2 moved as one body. The undoped stacks' and crystalline oxides' values were calculated beforehand in the DFT code, with the same PAW files. A threshold shift is the vacuum step of a blank, which is the same stack with a layer of HfO₂, less this stack's.", "check_against_measurements": "This method missed its check: for six elements, differences between mean shifts were 0.32 V off, where 0.25 was allowed and predicting no change gives 0.44. That supports a large change's direction, and not its size. The other quantities are unchecked. Measured with Sr alone, in other stacks: the most negative of five caps of unknown dose (Kirsch et al., Applied Physics Letters, 2008), whose shifts were 0.25 to 0.6 V in size (Sivasubramani et al., VLSI Symposium 2007). No measured shift was compared for Th.", "limits": "There is no silicon channel, gate metal or fixed charge, and the layer was put at the interface by hand. The potentials have no explicit long-range electrostatics. PET-MAD's energies favour large dipoles more than r²SCAN's do, so it probably exaggerates differences between layers. The slab's free faces can set its gap. The melt's height is fixed by an assumed volume for each oxide, which the added thickness mostly repeats.", "note": "This is one small glass. Its step scatters from glass to glass by 0.6 to 1.2 V, depending on the layer, so only the mean of many is a prediction. A state's shares are as the DFT code divides it among the atoms, and another division would give other shares.", "zero_of_the_shifts": "The blank only adds HfO₂ to HfO₂, which should shift nothing, yet its vacuum step lies 0.26 ± 0.05 V from that of the stack with no layer, for an unknown cause. So the zero of these shifts is unsure by about that much, and those from the blank were mostly more negative than the measured ones.", "threshold_shift_of_all_cells_V": {"mean": -0.555, "standard_error": 0.072, "cells": 128, "mean_from_the_stack_with_no_layer": -0.291}, "r2SCAN": {"vacuum_step_hafnia_less_silica_eV": -0.79, "slab_gap_eV": 4.312, "highest_filled_state_shares": {"O": 0.95, "Si": 0.0, "Hf": 0.04, "Th": 0.0, "Sr": 0.0}, "lowest_empty_state_shares": {"O": 0.46, "Si": 0.03, "Hf": 0.39, "Th": 0.11, "Sr": 0.02}, "threshold_shift_V": -0.176, "largest_force_left_eV_per_angstrom": 0.075, "dopants": {"Sr": {"effective_coordination_number": 6.2, "oxygen_bond_angstrom": 2.582, "share_of_its_oxygens_on_Si": 0.23, "share_of_its_oxygens_on_Hf": 0.69}, "Th": {"effective_coordination_number": 5.54, "oxygen_bond_angstrom": 2.329, "share_of_its_oxygens_on_Si": 0.56, "share_of_its_oxygens_on_Hf": 0.37}}, "Si_O_Si_bridges": 41, "oxygens_on_one_Si": 14, "O_O_bonds": 0}, "HSE06_on_that_structure": {"vacuum_step_hafnia_less_silica_eV": -0.885, "slab_gap_eV": 5.377}, "structure_from_the_learned_potentials": {"cell_angstrom": [10.5, 10.5, 30.0], "elements": "O Si Si Si O O O Si O O O O O O O Si O O Si Si O O Si O O Si O O Si O Si O Si O Si O O O Si O O O O O Si Si O O O Si O O O O Si O O Si O O O O O Si O Si O Si Si Si O O O O Hf O O O Hf Hf O Hf O Hf Hf O O Hf O O O O Hf O O O O Hf Hf O O O Hf O O Hf O O O O Hf O Hf Hf O O Hf Hf Hf O O O O O O O O O Hf O O Hf Hf Hf Hf O O O O Hf O O O O Th O O Th Th O Sr O O Sr Th Th O O O O Th O O O O O", "tags": "0001010110010101001110110111000101111000000100001001010101111010110001011212121111122222121211121222222211212221121212112122121111212212112221111111111111111111111111", "positions_angstrom": [[7.743, 0.365, 5.782], [9.655, 6.299, 8.4], [7.18, 1.645, 6.657], [0.672, 4.812, 12.463], [1.966, 5.513, 5.984], [2.821, 3.856, 9.997], [10.245, 7.582, 7.615], [2.409, 9.381, 10.542], [1.634, 1.925, 11.224], [6.762, 8.245, 5.587], [7.498, 1.3, 8.235], [8.513, 8.371, 12.272], [8.402, 5.485, 7.75], [4.925, 7.868, 16.11], [0.429, 5.288, 8.322], [8.097, 8.323, 13.925], [3.124, 0.401, 7.008], [3.268, 7.054, 7.746], [2.787, 6.453, 11.886], [2.761, 3.054, 11.428], [7.538, 6.858, 14.277], [9.973, 4.476, 6.03], [5.308, 7.082, 11.138], [7.744, 2.954, 15.15], [5.882, 6.712, 7.574], [9.462, 2.313, 12.201], [0.356, 5.698, 13.756], [7.402, 9.496, 10.173], [1.796, 0.036, 7.878], [5.55, 1.588, 6.457], [4.544, 6.226, 8.332], [0.907, 9.992, 10.934], [3.195, 3.532, 8.424], [9.134, 7.123, 9.794], [0.823, 1.882, 14.652], [9.507, 8.554, 14.715], [2.066, 3.922, 12.701], [1.057, 1.199, 8.772], [6.973, 10.341, 8.784], [4.412, 6.795, 5.448], [4.245, 4.676, 7.95], [9.366, 8.758, 5.596], [4.045, 2.17, 8.533], [2.43, 1.735, 14.562], [7.913, 9.271, 6.176], [8.308, 4.665, 6.352], [7.144, 5.593, 5.549], [2.264, 9.379, 8.923], [8.566, 1.442, 19.654], [2.872, 6.86, 6.168], [5.365, 10.351, 8.426], [4.614, 7.072, 9.699], [7.734, 9.245, 7.825], [3.578, 10.273, 11.144], [6.051, 6.814, 5.963], [9.657, 1.485, 10.8], [7.751, 3.126, 6.326], [8.044, 8.008, 10.71], [2.489, 7.949, 11.311], [2.842, 6.572, 13.52], [1.354, 5.83, 11.368], [1.903, 3.441, 7.412], [9.987, 3.848, 11.967], [0.908, 4.65, 6.889], [4.302, 5.808, 11.689], [6.893, 2.891, 13.733], [0.64, 10.018, 6.907], [0.274, 8.526, 6.416], [4.538, 0.976, 7.575], [0.646, 1.011, 10.364], [1.712, 7.989, 5.778], [0.823, 7.478, 20.796], [8.937, 3.92, 20.436], [2.109, 5.769, 22.731], [10.336, 2.281, 20.371], [10.082, 2.274, 22.524], [3.559, 7.564, 19.993], [2.11, 9.27, 22.734], [4.144, 1.931, 20.411], [4.603, 5.765, 20.452], [5.319, 8.903, 18.416], [10.142, 5.657, 20.341], [2.502, 9.618, 14.053], [3.575, 9.268, 24.131], [6.24, 0.525, 23.029], [7.355, 2.276, 22.732], [4.827, 5.774, 22.547], [6.24, 7.523, 23.03], [7.665, 0.569, 17.126], [4.87, 0.522, 24.504], [5.194, 8.068, 12.388], [7.685, 4.025, 24.548], [6.991, 7.411, 19.012], [6.088, 4.239, 20.89], [3.523, 4.096, 20.15], [7.352, 9.275, 22.734], [5.445, 6.152, 18.628], [3.575, 2.268, 24.131], [8.832, 2.274, 24.112], [10.124, 7.524, 24.479], [7.684, 0.526, 24.547], [10.08, 5.773, 22.524], [3.574, 5.768, 24.129], [4.827, 9.274, 22.548], [0.412, 0.904, 15.933], [1.558, 9.221, 20.015], [2.427, 7.518, 24.548], [8.707, 6.583, 19.33], [2.427, 4.019, 24.547], [4.87, 7.52, 24.505], [0.995, 0.519, 23.012], [5.406, 2.31, 18.968], [2.051, 3.989, 18.704], [0.995, 4.018, 23.01], [0.961, 3.965, 20.811], [2.427, 0.518, 24.552], [6.159, 9.538, 16.403], [8.832, 5.772, 24.112], [8.504, 10.124, 18.724], [2.598, 1.905, 19.104], [10.125, 4.02, 24.48], [6.007, 7.382, 20.901], [10.122, 0.523, 24.48], [4.87, 4.022, 24.506], [0.507, 5.372, 18.583], [4.828, 2.275, 22.548], [3.403, 10.367, 20.338], [1.474, 7.164, 15.776], [5.118, 9.32, 20.44], [2.69, 3.16, 16.925], [2.11, 2.267, 22.734], [3.767, 7.505, 17.819], [0.994, 7.52, 23.01], [8.831, 9.273, 24.112], [7.204, 3.05, 19.705], [7.354, 5.774, 22.733], [7.776, 8.474, 17.437], [7.331, 9.22, 19.953], [7.685, 7.523, 24.546], [6.24, 4.024, 23.03], [10.08, 9.273, 22.524], [0.797, 0.509, 20.848], [5.807, 0.657, 20.934], [0.261, 2.658, 18.416], [9.122, 2.488, 16.748], [6.958, 9.361, 14.553], [10.359, 1.574, 13.37], [2.517, 0.831, 17.056], [5.422, 6.315, 14.112], [2.385, 9.053, 18.074], [5.444, 2.994, 16.534], [4.078, 2.409, 12.001], [10.365, 9.442, 18.786], [10.103, 7.427, 17.244], [2.155, 5.008, 15.395], [1.01, 8.142, 13.824], [7.568, 3.638, 17.892], [4.328, 4.904, 15.387], [4.618, 0.396, 16.356], [6.877, 6.864, 10.843], [4.1, 0.521, 13.197], [7.905, 2.327, 12.572], [6.309, 4.353, 13.456], [0.349, 3.343, 15.248], [5.748, 1.786, 14.076], [2.902, 5.696, 17.728]]}, "structure_after_r2SCAN": {"cell_angstrom": [10.5, 10.5, 30.0], "elements": "O Si Si Si O O O Si O O O O O O O Si O O Si Si O O Si O O Si O O Si O Si O Si O Si O O O Si O O O O O Si Si O O O Si O O O O Si O O Si O O O O O Si O Si O Si Si Si O O O O Hf O O O Hf Hf O Hf O Hf Hf O O Hf O O O O Hf O O O O Hf Hf O O O Hf O O Hf O O O O Hf O Hf Hf O O Hf Hf Hf O O O O O O O O O Hf O O Hf Hf Hf Hf O O O O Hf O O O O Th O O Th Th O Sr O O Sr Th Th O O O O Th O O O O O", "tags": "0001010110010101001110110111000101111000000100001001010101111010110001011212121111122222121211121222222211212221121212112122121111212212112221111111111111111111111111", "positions_angstrom": [[7.743, 0.365, 5.782], [9.655, 6.299, 8.4], [7.18, 1.645, 6.657], [0.555, 4.883, 12.352], [1.966, 5.513, 5.984], [2.776, 3.862, 9.97], [10.245, 7.582, 7.615], [2.308, 9.414, 10.54], [1.528, 1.968, 11.205], [6.762, 8.245, 5.587], [7.498, 1.3, 8.235], [8.512, 8.276, 12.224], [8.402, 5.485, 7.75], [4.694, 7.666, 15.756], [0.429, 5.288, 8.322], [8.095, 8.168, 13.852], [3.124, 0.401, 7.008], [3.268, 7.054, 7.746], [2.698, 6.463, 11.781], [2.678, 3.07, 11.402], [7.574, 6.699, 14.26], [9.973, 4.476, 6.03], [5.254, 7.104, 11.068], [7.665, 3.129, 14.866], [5.882, 6.712, 7.574], [9.31, 2.398, 11.973], [0.265, 5.743, 13.676], [7.387, 9.483, 10.169], [1.796, 0.036, 7.878], [5.55, 1.588, 6.457], [4.544, 6.226, 8.332], [0.807, 10.033, 10.896], [3.195, 3.532, 8.424], [9.11, 7.103, 9.776], [0.65, 1.824, 14.378], [9.501, 8.431, 14.654], [1.947, 3.982, 12.624], [1.057, 1.199, 8.772], [6.973, 10.341, 8.784], [4.412, 6.795, 5.448], [4.245, 4.676, 7.95], [9.366, 8.758, 5.596], [4.045, 2.17, 8.533], [2.253, 1.763, 14.198], [7.913, 9.271, 6.176], [8.308, 4.665, 6.352], [7.144, 5.593, 5.549], [2.264, 9.379, 8.923], [8.29, 0.998, 19.359], [2.872, 6.86, 6.168], [5.365, 10.351, 8.426], [4.608, 7.199, 9.623], [7.734, 9.245, 7.825], [3.461, 10.296, 11.175], [6.051, 6.814, 5.963], [9.569, 1.576, 10.584], [7.751, 3.126, 6.326], [8.01, 7.974, 10.68], [2.36, 7.998, 11.336], [2.776, 6.532, 13.411], [1.268, 5.854, 11.241], [1.903, 3.441, 7.412], [9.875, 3.93, 11.826], [0.908, 4.65, 6.889], [4.198, 5.835, 11.519], [6.794, 2.988, 13.484], [0.64, 10.018, 6.907], [0.274, 8.526, 6.416], [4.538, 0.976, 7.575], [0.574, 1.051, 10.32], [1.712, 7.989, 5.778], [0.481, 7.084, 20.393], [8.597, 3.52, 20.07], [1.726, 5.402, 22.312], [10.014, 1.892, 19.988], [9.699, 1.907, 22.105], [3.191, 7.319, 19.556], [1.727, 8.902, 22.315], [3.792, 1.597, 20.05], [4.224, 5.432, 19.966], [4.996, 8.633, 18.022], [9.782, 5.274, 19.929], [2.487, 9.66, 14.399], [3.193, 8.901, 23.712], [5.857, 0.158, 22.61], [6.972, 1.909, 22.313], [4.444, 5.407, 22.128], [5.857, 7.156, 22.611], [7.457, 0.241, 16.835], [4.488, 0.155, 24.085], [5.108, 8.063, 12.327], [7.303, 3.658, 24.129], [6.664, 7.066, 18.642], [5.733, 3.872, 20.473], [3.178, 3.719, 19.881], [6.97, 8.908, 22.315], [5.144, 5.832, 18.198], [3.192, 1.901, 23.712], [8.449, 1.906, 23.693], [9.742, 7.157, 24.06], [7.301, 0.159, 24.128], [9.698, 5.406, 22.105], [3.192, 5.401, 23.71], [4.444, 8.907, 22.129], [0.269, 0.729, 15.55], [1.28, 8.84, 19.637], [2.045, 7.151, 24.129], [8.353, 6.176, 18.905], [2.045, 3.651, 24.128], [4.488, 7.153, 24.086], [0.613, 0.152, 22.593], [5.042, 1.954, 18.588], [1.737, 3.632, 18.413], [0.613, 3.651, 22.59], [0.615, 3.616, 20.41], [2.044, 0.151, 24.133], [5.955, 9.338, 16.147], [8.449, 5.405, 23.693], [8.29, 9.701, 18.404], [2.229, 1.574, 18.772], [9.743, 3.653, 24.061], [5.619, 7.025, 20.482], [9.74, 0.156, 24.061], [4.488, 3.655, 24.086], [0.149, 4.976, 18.152], [4.445, 1.908, 22.129], [3.094, 10.065, 20.017], [1.671, 7.001, 15.83], [4.786, 8.999, 20.032], [2.521, 2.897, 16.632], [1.727, 1.9, 22.314], [3.358, 7.25, 17.362], [0.612, 7.152, 22.59], [8.448, 8.906, 23.693], [6.867, 2.566, 19.439], [6.972, 5.407, 22.314], [7.498, 8.139, 17.106], [7.043, 8.849, 19.594], [7.303, 7.156, 24.127], [5.857, 3.657, 22.611], [9.698, 8.906, 22.105], [0.454, 0.109, 20.44], [5.528, 0.336, 20.515], [-0.062, 2.3, 18.044], [8.868, 2.178, 16.425], [6.887, 9.177, 14.362], [10.134, 1.582, 13.132], [2.353, 0.527, 16.668], [5.382, 6.266, 13.983], [2.16, 8.923, 17.712], [5.244, 2.839, 16.306], [3.992, 2.429, 11.972], [10.103, 8.933, 18.387], [9.689, 6.892, 16.799], [2.096, 4.708, 15.202], [1.107, 8.121, 13.929], [7.298, 3.191, 17.652], [4.238, 4.756, 15.166], [4.515, 0.272, 15.902], [6.825, 6.847, 10.811], [4.059, 0.546, 13.192], [7.746, 2.401, 12.281], [6.171, 4.4, 13.091], [0.183, 3.241, 15.054], [5.719, 1.844, 13.919], [2.68, 5.338, 17.628]]}, "run_times": ["melt and quench of 2 cells with the learned potential PET-MAD, 64 runs (166 atoms): 2,112 to 5,669 s each on 4 vCPUs (AMD EPYC, Intel Xeon).", "r²SCAN relaxation, 128 runs (166 atoms): 172 to 1,540 s each on 16 vCPUs (AMD EPYC, Intel Xeon).", "HSE06 single point, 4 runs (166 atoms): 456 to 964 s each on 16 vCPUs (AMD EPYC, Intel Xeon)."]}